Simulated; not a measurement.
{"film": "amorphous In–Ga–Zn oxide (In:Ga:Zn = 2:1:1)", "defect": "an oxygen vacancy", "method": "Plane-wave PAW DFT in VASP 6.6.1, with the potentials In_d, Ga_d_GW, Zn, O and H, at 450 eV, in a periodic amorphous cell of about 72 metal atoms, made self-consistent at the one k-point (¼, ¼, ¼). Each run begins with a rough one in PBEsol, which in a charged cell gives a BRMIX warning, as it starts from neutral atoms. Every run is a single point at a structure that r²SCAN relaxed in our DFT code, in a cell that a learned potential had quenched. A defect's structure is a minimum from a search about one site. It needn't be the lowest there, nor its charge the stable one. The cell has one defect for about 100 O, and a uniform background cancels any charge. Its O are matched to the perfect film's by the least movement, which also names any vacant site, and a distance from the defect is from the nearest of that site and its H. r²SCAN and LAK are meta-GGAs, and HSE06 is a screened hybrid. A hyperfine coupling, as ESR or ENDOR sees it, is between the cell's one unpaired electron and a nucleus, with the atoms at rest, scalar relativity and no spin–orbit coupling. It has an isotropic (Fermi contact) part and a dipolar one, and its principal values include both. The core's polarisation is included for O, and left out for the metals. The nuclear g-factors are 5.586 for ¹H, −0.758 for ¹⁷O, 1.231 for ¹¹⁵In, 1.344 for ⁶⁹Ga and 0.350 for ⁶⁷Zn, from PySCF's table. An atom's spin is that within its own sphere, so the atoms' spins add up to less than one, and H's small sphere holds only about 37% of a neutral H atom's. The spread is the share of the atoms over which the spin lies, by the participation ratio of their spins' sizes. The pattern's standard deviation is that in field of all the ESR lines together, resolved splittings included, from the couplings of all the cell's In, Ga and H, taken as those isotopes, over all directions, at a g of 2 and in a much greater field. It isn't one line's width, and where one nucleus gives most of it, ESR may see separate lines. In, Ga and Zn count as bonded to O within 2.65, 2.35 and 2.5 Å, and to H within 2.45, 2.2 and 2.25, and H to O within 1.3.", "film's_making": "The film is modelled by 8 cubic, periodic and stoichiometric cells of 171 atoms, with no surface and no hydrogen of their own. A learned potential cooled each from a melt, at 10 K/ps from 1,900 to 700 K, at no pressure. r²SCAN relaxed the cells to zero pressure, though a cube keeps a shear stress of about 1 GPa, and aged them: it put a vacancy (neutral, and +2) or a proton at each O, or a hydride beside each metal atom, relaxed, undid that and relaxed again, and kept any form that was over 0.04 eV lower with no O–O or metal–metal bond. A wider search can still find lower ones. A sputtered or ALD film isn't made so, and its structure may differ.", "known_errors": "Such a form is almost never the stable one, and many sites have none. Of about 2,100, 99% lay over the mean of the two neighbouring charges in HSE06, and a neutral H atom by 1.7 to 3.2 eV. In eight small radicals in r²SCAN, each element's largest principal values were on average within 3% of those of PySCF with all electrons. In another, whose spin lies in a p orbital of O, r²SCAN's isotropic part there was 50% too large, and HSE06's 4%. At a Zn with spin in its d shell, the core's term that is left out can exceed the isotropic coupling. In six defects' cells in r²SCAN, four k-points moved the largest isotropic coupling by at most 3%, though in three the gap closed, so a larger cell, which wasn't tried, might not hold the electron so. LAK's and HSE06's values are at r²SCAN's structure, and would differ at their own. No second code has repeated a film.", "lab_check": "Against the largest principal values at ten nuclei, of interstitial Zn in ZnSe, H in CaF₂, muonium in MgO and the radicals ZnH, GaO and InO, HSE06's median miss was 5%, with eight within 30%, which passes our bars of 15% and three quarters. r²SCAN's was 5%, and LAK's 6%. But the only Ga and In among them, in GaO and InO, were 46 and 68% too small in HSE06, 30 and 44% in r²SCAN, and 10 and 12% in LAK. We found no measured coupling of a vacancy, or in a film.", "series": "Hyperfine couplings: oxygen vacancies in amorphous In–Ga–Zn oxide (In:Ga:Zn = 2:1:1)", "cell": {"name": "cell 5, site 77", "atoms_with_no_defect": "In36 Ga18 Zn18 O99", "side_Å": 13.19, "film's_density_g/cm³": 6.1}, "charge": "+1", "metals_about_the_vacant_site_in_the_perfect_film": "In2Zn2", "atoms_within_4_Å_of_the_defect_or_described_below,_by_their_numbers_in_this_cell,_xyz_in_Å": "the vacant site: 0.00 0.00 0.00; In 13: -2.03 -0.49 -0.50; Zn 68: 1.55 -1.20 0.96; In 24: -0.09 1.46 1.75; Zn 60: 0.47 0.77 -2.28; O 93: -1.42 0.63 -2.17; O 143: -1.15 2.54 0.23; O 151: 1.67 0.25 2.34; O 124: 1.47 -2.55 -0.33; O 119: 1.46 2.20 -1.62; O 158: -1.61 0.26 2.65; O 84: 3.19 -0.38 -0.11; O 96: 0.22 -2.03 2.49; O 130: -2.29 -2.28 0.50; O 74: 1.57 2.88 1.03; O 111: 1.69 -0.49 -2.99; Zn 57: -1.75 -1.84 2.38; In 25: 3.03 1.74 -0.13; O 83: -3.43 1.03 0.08; In 10: -2.67 2.44 -1.39; In 3: 0.32 3.81 -0.71; In 5: 2.99 -2.00 -1.74; In 8: -2.38 4.08 1.19", "about_this_form": ["A wider search in r²SCAN has since found a lower form at this site and charge.", "In r²SCAN this form's highest filled level lies over the conduction edge or within 0.6 eV of it, so in a larger cell the band may take its electrons."], "electrons": "one more than O²⁻, OH⁻, H⁻ and H₂ need", "spin's_spread": {"r²SCAN": 0.095, "LAK": 0.084, "HSE06": 0.074}, "atom_with_the_most_spin_in_its_sphere": {"r²SCAN": "In 13", "LAK": "In 13", "HSE06": "In 13"}, "nuclei,_which_are_any_H_and_the_atoms_with_the_most_spin_or_contact_density": [{"nucleus": "¹¹⁵In of atom 13", "neighbours": "O at 2.07, 2.11, 2.15 and 2.22 Å; nearest metal In at 3.12 Å", "from_the_defect_Å": 2.15, "in_the_perfect_film": "O at 2.10, 2.13, 2.17, 2.22, 2.27 and 2.37 Å; nearest metal Zn at 2.99 Å", "moved_from_there_Å": 0.26, "spin_in_s,_p_and_d": {"r²SCAN": "0.055 0.034 0.010", "LAK": "0.058 0.038 0.009", "HSE06": "0.064 0.035 0.012"}, "isotropic_coupling_MHz": {"r²SCAN": 1728, "LAK": 1756, "HSE06": 1819}, "principal_values_MHz": {"r²SCAN": [1684, 1689, 1813], "LAK": [1706, 1709, 1853], "HSE06": [1771, 1773, 1912]}}, {"nucleus": "¹⁷O of atom 130", "neighbours_(and_how_many_O_each_metal_has)": "Zn at 2.00 Å (4 O), Zn at 2.04 Å (4 O), In at 2.07 Å (4 O), In at 2.43 Å (5 O)", "from_the_defect_Å": 3.27, "in_the_perfect_film": "Zn at 1.98 Å (4 O), Zn at 2.03 Å (4 O), In at 2.10 Å (6 O), In at 2.29 Å (5 O)", "moved_from_there_Å": 0.11, "spin_in_s,_p_and_d": {"r²SCAN": "0.005 0.061 0.000", "LAK": "0.005 0.066 0.000", "HSE06": "0.006 0.063 0.000"}, "isotropic_coupling_MHz": {"r²SCAN": -45.0, "LAK": -47.3, "HSE06": -46.3}, "principal_values_MHz": {"r²SCAN": [-33.2, -33.4, -68.5], "LAK": [-35.6, -35.7, -70.6], "HSE06": [-33.6, -33.8, -71.5]}}, {"nucleus": "¹⁷O of atom 93", "neighbours_(and_how_many_O_each_metal_has)": "Zn at 1.90 Å (3 O), Zn at 2.01 Å (4 O), In at 2.11 Å (4 O), In at 2.33 Å (6 O)", "from_the_defect_Å": 2.67, "in_the_perfect_film": "Zn at 1.95 Å (4 O), Zn at 1.97 Å (4 O), In at 2.13 Å (6 O), In at 2.21 Å (6 O)", "moved_from_there_Å": 0.12, "spin_in_s,_p_and_d": {"r²SCAN": "0.008 0.049 0.000", "LAK": "0.008 0.056 0.000", "HSE06": "0.009 0.049 0.000"}, "isotropic_coupling_MHz": {"r²SCAN": -77, "LAK": -77, "HSE06": -83}, "principal_values_MHz": {"r²SCAN": [-67, -67, -96], "LAK": [-67, -67, -97], "HSE06": [-73, -73, -103]}}, {"nucleus": "¹¹⁵In of atom 24", "neighbours": "O at 2.11, 2.13, 2.15, 2.21 and 2.30 Å; nearest metal Ga at 3.04 Å", "from_the_defect_Å": 2.28, "in_the_perfect_film": "O at 2.13, 2.15, 2.15, 2.17, 2.27 and 2.33 Å; nearest metal Zn at 3.05 Å", "moved_from_there_Å": 0.12, "spin_in_s,_p_and_d": {"r²SCAN": "0.026 0.014 0.005", "LAK": "0.024 0.015 0.006", "HSE06": "0.029 0.016 0.006"}, "isotropic_coupling_MHz": {"r²SCAN": 795, "LAK": 693, "HSE06": 831}, "principal_values_MHz": {"r²SCAN": [774, 775, 836], "LAK": [670, 670, 740], "HSE06": [807, 808, 877]}}, {"nucleus": "¹¹⁵In of atom 8", "neighbours": "O at 2.10, 2.11, 2.12, 2.18 and 2.19 Å; nearest metal In at 3.07 Å", "from_the_defect_Å": 4.87, "in_the_perfect_film": "O at 2.07, 2.12, 2.12, 2.15 and 2.19 Å; nearest metal In at 3.09 Å", "moved_from_there_Å": 0.17, "spin_in_s,_p_and_d": {"r²SCAN": "0.002 0.001 0.000", "LAK": "0.002 0.001 0.000", "HSE06": "0.002 0.001 0.000"}, "isotropic_coupling_MHz": {"r²SCAN": 74.3, "LAK": 60.6, "HSE06": 66.9}, "principal_values_MHz": {"r²SCAN": [72.8, 73.0, 77.2], "LAK": [59.0, 59.1, 63.7], "HSE06": [65.3, 65.5, 70.0]}}, {"nucleus": "¹¹⁵In of atom 10", "neighbours": "O at 2.11, 2.15, 2.16, 2.18, 2.23 and 2.33 Å; nearest metal In at 3.07 Å", "from_the_defect_Å": 3.88, "in_the_perfect_film": "O at 2.13, 2.17, 2.18, 2.20, 2.21 and 2.21 Å; nearest metal In at 3.09 Å", "moved_from_there_Å": 0.06, "spin_in_s,_p_and_d": {"r²SCAN": "0.002 -0.001 0.000", "LAK": "0.002 -0.001 0.000", "HSE06": "0.003 -0.001 0.000"}, "isotropic_coupling_MHz": {"r²SCAN": 72.1, "LAK": 48.9, "HSE06": 72.7}, "principal_values_MHz": {"r²SCAN": [71.8, 72.0, 72.5], "LAK": [48.6, 48.9, 49.2], "HSE06": [72.3, 72.6, 73.2]}}], "ESR_pattern's_standard_deviation_mT": {"whole": {"r²SCAN": 196.3, "LAK": 194.4, "HSE06": 206.0}, "without_the_nucleus_that_adds_most": {"r²SCAN": 83.9, "LAK": 72.5, "HSE06": 86.9}}, "run_times": ["r²SCAN single point with spin, and hyperfine couplings, in VASP (170 atoms): 1,918 s on 16 vCPUs (Intel Xeon).", "LAK single point with spin, and hyperfine couplings, in VASP (170 atoms): 2,474 s on 16 vCPUs (Intel Xeon).", "HSE06 single point with spin, and hyperfine couplings, in VASP (170 atoms): 3,689 s on 32 vCPUs (AMD EPYC)."]}